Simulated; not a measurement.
{"formula": "TlRhO2", "space_group": "P2_1/m", "property": "band gap", "method": {"name": "HSE06, without phonons or spin–orbit coupling, but for the values that name the coupling", "program": "dft", "known_error": "In our tests on 13 compounds of Ru, Rh or Os without moments, to which it gave under 2.3 eV, HSE06's gap was always wider than the measured one, by 0.35 eV on average."}, "notes": ["HSE06's band edges were sought on its k-mesh, at points where the ground state's bands lie at or near their edges, and where its own levels pointed to a narrower gap. So a place that symmetry doesn't fix is usually taken from those bands, and is only rough.", "The change that spin–orbit coupling makes to the gap is from HSE06 made self-consistent with it.", "Coordinates of k are in the reciprocal axes of the conventional cell."], "structure": {"cell": {"a": 5.319, "b": 3.158, "c": 7.104, "beta": 90.9}, "sites": [["Tl", "2e", 0.2467, 0.25, 0.3989], ["Rh", "2e", 0.2469, 0.25, 0.9901], ["O", "2e", 0.5903, 0.25, 0.8614], ["O", "2e", 0.9227, 0.25, 0.1435]], "relaxed_in": "r²SCAN+rVV10", "starting_structure": "a calculated one from the Alexandria database"}, "values": {"band_gap_eV": 0.96, "gap_type": "indirect", "valence_top_at": "near k = (0, 0.17, 0.5)", "conduction_bottom_at": "zone-boundary point k = (0.5, 0.5, −0.5)", "least_direct_gap_eV": 1.39, "least_direct_gap_at": "zone-boundary point k = (0, 0, 0.5)", "band_gap_with_spin_orbit_eV": 0.89, "least_direct_gap_with_spin_orbit_eV": 1.33}, "ground_state": {"method": "r²SCAN+rVV10", "program": "dft", "energy_above_hull_meV_per_atom": 15, "band_gap_eV": 0.16, "band_gap_with_spin_orbit_eV": 0.12, "magnetic_order": "none"}, "notes_on_the_results": {"notes": ["The coupling changes the ground state's gap by at most a third, and on average narrows its direct gaps by under a third of the least one, so the bands are taken not to be inverted by it.", "The remaining notes are on the crystal's structure and ground state.", "The crystal's relaxation began in space group P2_1 with 8 atoms in the primitive cell, and ended within 0.03 Å of the higher symmetry of space group P2_1/m."]}, "run_times": {"this_property": ["HSE06 single point with band energies (8 atoms, 120 k-points, bands at 8 k-points): 20 s on 16 vCPUs (Intel Xeon).", "HSE06 single point (8 atoms, 120 k-points): 16 s on 16 vCPUs (Intel Xeon).", "HSE06+SOC single point with band energies (8 atoms, 120 k-points, bands at 3 k-points): 4.8 min on 16 vCPUs (Intel Xeon).", "Together these used 87 vCPU-minutes."]}}